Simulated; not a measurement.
{"formula": "Ca8Sb5P", "space_group": "I-4", "property": "electric field gradients and quadrupole couplings", "method": {"name": "r²SCAN+rVV10", "program": "dft", "known_error": "In our tests on 74 crystals, 83 quadrupole couplings of various elements lay typically 10% from the measured ones, and within 25% four times in five, though small ones can be far off."}, "notes": ["The gradients are for atoms at rest. Vzz is the tensor's principal value of largest size. A coupling is the size of eQVzz/h, for the isotope's tabulated quadrupole moment Q (Stone, IAEA, INDC(NDS)-0833, 2021). A site's number counts its element's sites in the structure's order.", "Spin–orbit coupling is left out, which can move the gradients at and beside Sb. In our tests it moved some heavy elements' by next to nothing, and Bi's in Bi₂Se₃ by over half."], "caution": "Some of these results are doubtful; see the notes after them.", "values": {"sites": {"Ca1": {"Vzz_1e21_V_per_m2": 0.9, "asymmetry": 0.47, "isotope": "43Ca", "quadrupole_coupling_size_MHz": 0.89, "highest_NQR_line_MHz": 0.186}, "Ca2": {"Vzz_1e21_V_per_m2": -0.8, "asymmetry": 0.53, "isotope": "43Ca", "quadrupole_coupling_size_MHz": 0.787, "highest_NQR_line_MHz": 0.164}, "Sb1": {"Vzz_1e21_V_per_m2": 6.63, "asymmetry": 0.0, "Vzz_axis": "along c", "isotope": "121Sb", "quadrupole_coupling_size_MHz": 87.0, "highest_NQR_line_MHz": 26.1}, "Sb2": {"Vzz_1e21_V_per_m2": -8.82, "asymmetry": 0.84, "Vzz_axis": "at 25° to its shortest bond (to Ca)", "isotope": "121Sb", "quadrupole_coupling_size_MHz": 116, "highest_NQR_line_MHz": 31.5}, "P": {"Vzz_1e21_V_per_m2": 2.1, "asymmetry": 0.0}}}, "structure": {"cell": {"a": 9.272, "c": 9.381}, "sites": [["Ca", "8g", 0.0699, 0.1931, 0.3012], ["Ca", "8g", 0.0741, 0.3292, 0.9579], ["Sb", "2a", 0, 0, 0], ["Sb", "8g", 0.122, 0.2516, 0.6296], ["P", "2c", 0, 0.5, 0.25]], "relaxed_in": "r²SCAN+rVV10", "starting_structure": "a calculated one from the Alexandria database"}, "ground_state": {"method": "r²SCAN+rVV10", "program": "dft", "energy_above_hull_meV_per_atom": 47, "magnetic_order": "none"}, "notes_on_the_results": {"notes": ["By Löwdin's projections, Sb1's p orbital along the axis of Vzz holds 1.34 electrons, and the two across it 1.37 each on average; Sb2's p orbital along the axis of Vzz holds 1.42 electrons, and the two across it 1.35 each on average. These counts move charge from anions to cations, so they compare only between sites with like neighbours, and to about 0.03 electron. In our tests an imbalance of under 0.2 electron followed the gradient poorly.", "At Ca1, Ca2 and P, a coarser mesh of k-points may change the gradient by up to a quarter, or by 0.04 × 10²¹ V/m² where it is small.", "Where the asymmetry is near 1, Vzz's sign and axis say little.", "The remaining notes are on the crystal's structure and ground state.", "The ground state's Fermi level lies about 0.7 eV below a gap of about 1.4 eV, with 2 holes between them for every 14 atoms."]}, "run_times": {"this_property": ["r²SCAN+rVV10 single point with electric field gradients, 2 runs (14 atoms): 17 s (6×6×6 k-mesh) and 25 s (500 k-points) on 16 vCPUs (AMD EPYC).", "r²SCAN+rVV10 single point (14 atoms, 6×6×6 k-mesh): 25 s on 16 vCPUs (AMD EPYC).", "Together these used 18 vCPU-minutes."]}}